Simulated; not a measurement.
{"formula": "Ca5Cu2Ir2O12", "space_group": "P1", "property": "effective masses", "method": {"name": "r²SCAN without spin–orbit coupling or phonons, as the bare bands' conductivity masses, averaged over each edge's carriers at 300 K", "program": "The DFT code and BoltzTraP2 26.3.1"}, "notes": ["A carrier's mass is the harmonic mean over directions.", "The distance to the next band is the least at one k-point, among the states within 0.1 eV of the edge.", "A density-of-states mass is that of one band with both spins which would hold as many carriers.", "Spin–orbit coupling on its heavy atoms can change the masses markedly.", "The moments are held in their order, which a real crystal may have lost at 300 K. Another order, even of nearly the same energy, can halve or double a heavy mass.", "Values are capped at 50 mₑ. A heavier mass is only rough, and the interpolation's noise can make it far too light.", "Coordinates of k are in the reciprocal axes of the conventional cell.", "The remaining notes are on the crystal's structure and ground state.", "r²SCAN binds monovalent Cu in oxides too weakly against divalent Cu and the metal, by about 0.1 eV for each Cu atom in our test against measurement. So it makes Cu₂O unstable against CuO and Cu, though the real one is stable.", "The ground state's two gaps alone don't show whether spin–orbit coupling has inverted the bands.", "With spin–orbit coupling a gap in r²SCAN is usually too narrow, unless the bands are inverted, so it needn't be nearer the real one than the gap without.", "The magnetic orders were compared without spin–orbit coupling, which is strong on Ir, and can change which is lowest.", "r²SCAN can choose the wrong magnetic order, or give one to a crystal that really has none."], "caution": "Some of these results are doubtful; see the notes after them.", "structure": {"cell": {"a": 6.436, "b": 6.484, "c": 6.445, "alpha": 91.48, "beta": 92.32, "gamma": 90.63}, "sites": [["Ca", "1a", 0, 0, 0], ["Ca", "1a", 0.1329, 0.852, 0.4837], ["Ca", "1a", 0.4984, 0.117, 0.8649], ["Ca", "1a", 0.6455, 0.6166, 0.6951], ["Ca", "1a", 0.7968, 0.4846, 0.2004], ["Cu", "1a", 0.2163, 0.4745, 0.7552], ["Cu", "1a", 0.5594, 0.0037, 0.4099], ["Ir", "1a", 0.3883, 0.7275, 0.0896], ["Ir", "1a", 0.888, 0.2331, 0.5968], ["O", "1a", 0.1048, 0.6833, 0.1558], ["O", "1a", 0.1752, 0.178, 0.7144], ["O", "1a", 0.2963, 0.7671, 0.7917], ["O", "1a", 0.3531, 0.0189, 0.1841], ["O", "1a", 0.4348, 0.4486, 0.9693], ["O", "1a", 0.4965, 0.7126, 0.3812], ["O", "1a", 0.6001, 0.2873, 0.5042], ["O", "1a", 0.6725, 0.7974, 0.0196], ["O", "1a", 0.7818, 0.9488, 0.6357], ["O", "1a", 0.8199, 0.2993, 0.8843], ["O", "1a", 0.9455, 0.1555, 0.3204], ["O", "1a", 0.9781, 0.5264, 0.5623]], "relaxed_in": "r²SCAN", "starting_structure": "a calculated one from the Materials Project"}, "values": {"electron_mass_mₑ": 6.0, "electron_masses_by_direction_mₑ": {"at 3° from the normal to the ab plane": 3.5, "at 3° from a": 5.2, "at 2° from b": "over 50"}, "electron_density_of_states_mass_mₑ": 6.5, "effective_density_of_conduction_states_at_300_K_per_cm3": 4.1e+20, "conduction_bottom_at": "zone-boundary point k = (0, 0.5, 0)", "distance_to_the_next_conduction_band_of_its_spin_eV": 0.16, "distance_to_the_conduction_bottom_of_the_other_spin_eV": 0.02, "hole_mass_mₑ": 2.8, "hole_masses_by_direction_mₑ": {"at 13° from [111]": 1.4, "at 23° from b": 3.8, "at 7° from [10−1]": 12}, "hole_density_of_states_mass_mₑ": 2.5, "effective_density_of_valence_states_at_300_K_per_cm3": 9.7e+19, "valence_top_at": "zone-boundary point k = (0.5, 0, −0.5)", "distance_to_the_next_valence_band_of_its_spin_eV": 0.39, "distance_to_the_valence_top_of_the_other_spin_eV": 0.05}, "ground_state": {"method": "r²SCAN", "program": "dft", "energy_above_hull_meV_per_atom": 91, "magnetic_order": "ferrimagnetic"}, "notes_on_the_results": {"notes": ["Electrons, whose edge lies at the zone-boundary point k = (0, 0.5, 0): 3.46 mₑ at 3° from the normal to the ab plane, 5.16 at 3° from a and 59 at 2° from b, with a harmonic mean of 6.00. Their density-of-states mass, that of one band with both spins which would hold as many carriers as all their valleys do, is 6.46 mₑ. At the edge's own wavevector, the next band of its spin lies 0.32 eV higher. Among the states within 0.1 eV of the edge, that vertical distance falls to about 0.16 eV. The other spin's edge lies about 0.02 eV higher.", "The gap of these bands, 0.38 eV, is well under HSE06's, 1.59, but HSE06 can overstate the gaps of such compounds, so either may be the nearer.", "The real crystal may be a metal, without these band edges.", "The remaining notes are on the crystal's structure and ground state.", "Its opposed Cu and Ir moments are equal, as in an antiferromagnet, and it counts as ferrimagnetic only because no symmetry relates their sites.", "Without a U, the gap in r²SCAN of a compound with moments on an open d shell can be several times too narrow."], "on_the_method": {"known_error": "We have no test on magnets or on bands as narrow as its electrons', whose masses depend strongly on the functional, and whose real carriers often hop as small polarons."}}, "run_times": {"this_property": ["r²SCAN single point with band energies, 6 runs (21 atoms, 144 k-points, spin-polarised): from 45 s (bands at 1 k-point) to 2.1 min (bands at 320 k-points) on 16 vCPUs (AMD EPYC), summing to 9.2 min.", "BoltzTraP2, band interpolation and Boltzmann transport (21 atoms, 9 bands, 631 irreducible k-points): 10 s on 4 vCPUs (AMD EPYC).", "Together these used 2.5 vCPU-hours."]}}